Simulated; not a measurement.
{"fragment": "O2", "formula": "O2", "covered_by": "O*, 18 in the cell, or 16.7 a nm²", "face": "RuAl(100)", "about": "Part of a network of reactions for the thermal atomic layer deposition of RuAl on itself. The slab was cut from the crystal at rev-vdW-DF2's lattice (a = 2.993 Å), and is 8.8 Å thick, with its lowest 57% of atoms held and Al outermost. In rev-vdW-DF2 it had the lowest surface energy of 8 endings of 5 low-index faces that aren't polar, each in its smallest cell, at chemical potentials midway between those of the film's equilibria with its two neighbouring solids. In rev-vdW-DF2's tests of this slab with Cl, CO and an adatom, a finer k-mesh than the energies' moved an energy of adsorption by up to 0.02 eV (0.9%), a wider cell (where the site was the same) by 0.02 eV (0.9%), and more held layers by 0.02 eV (1.2%), where the percentages are of those energies' mean size.", "method": "Plane-wave PAW DFT in our DFT code. rev-vdW-DF2 made the structures and vibrations, from starts that learned potentials proposed, and r²SCAN+rVV10, optB88-vdW and RPBE are single points on those structures. optB88-vdW is close kin to rev-vdW-DF2, so their agreement shows little. RPBE has no dispersion, so it binds large fragments too weakly, to the slab and to each other. A star marks what is adsorbed. Energies are electronic, with no zero-point energy unless they say so. PET-MAD ran with D3 dispersion. The slab is Al48Ru36, with its lowest 48 atoms held, in a cell of 1.07 nm² by 25 Å, with a dipole correction. Its k-mesh is 2×2 shifted for structures and 3×3 for energies, which are extrapolated from a Gaussian smearing of 0.2 eV. Each energy had a search for lower electronic states. rev-vdW-DF2's also tested for a magnet, and the other methods have spin only where it found one. In a bond or a structure the slab's atoms are marked (s) and the layer's (l), and z is from the slab's highest atom under the layer alone. Atoms count as bonded within 1.22 times the sum of their covalent radii plus 0.1 Å, and hollows of different stacking aren't told apart. Wavenumbers are with the slab held still, so by the reduced mass the stretch of a bond to one of its atoms is too low, by up to about half where that atom is much the lighter. The layer is held still too, so the stretch of a heavy atom's bond to one of its light atoms can be several times too low. The layer's copies are spectators, and whatever the equation names is added to them. Every structure has that same count, which stay whole on the slab but are arranged anew, and its energy is taken against the layer alone, as its own search arranged it, which needn't be the lowest way. What is added can squeeze the spectators into the rest of a small cell, which can cost more than on a wide face at this coverage. Only a metal atom that is added, bare or in a complex, may bond to spectators, and not if one of its ligands is their like. Any other bond to one counts as another species, and so as another step. Whether such a layer would form, or last at a process's temperature, isn't tested here.", "the_layer_alone_in_rev-vdW-DF2": {"copies_by_their_bonds": {"O to 2 Al and 2 Ru": 6, "O to 2 Al": 6, "O to 3 Al and 1 Ru": 6}, "copies_under_a_slab_atom": 6, "it_rebuilds_the_face": "It moves atoms of the slab by up to about 1.1 Å."}, "known_errors": ["Against 9 binding energies of H, O and small molecules on Ru, Rh and Ir, derived from measurements, the mean absolute error was 0.33 eV (29% of the mean size) in rev-vdW-DF2, 0.49 (43%) in r²SCAN+rVV10, 0.33 (29%) in optB88-vdW and 0.29 (25%) in RPBE. In rev-vdW-DF2, all of them were too strong. RPBE's error is mostly that of NH₃ and two alkanes, which it binds too weakly or not at all. In rev-vdW-DF2, 7 differences between them of over 0.2 eV (0.61 on average) were 25% off, and 100% had the right sign. So rev-vdW-DF2 missed our pass mark (0.2 eV and 25%, with differences under 50% off and 85% right in sign). Trends between faces are barely tested. No measured case had a halogen, a precursor or a large ligand, or was on Mo or a compound.", "That check is of clean faces. Among spectators only two values were checked, water's binding among O on Ru and CO's barrier to burning among O on Rh (with 0.44 of a layer, against the measured 0.5), and the mean absolute error was 0.18 eV (20% of the mean size) in rev-vdW-DF2, 0.33 (37%) in r²SCAN+rVV10, 0.18 (21%) in optB88-vdW and 0.27 (30%) in RPBE. These are too few for a pass.", "A lower arrangement may exist. A fragment that is no step's reactant has seldom had such a start.", "Of 161 random states and tops on covered faces, a search twice as long from another seed found one lower by over 0.1 eV for 29 (18%), by 1.12 eV at most, and only a higher one for 25. It found one for 1 of the 2 that had none.", "In 14 random cases with no spin in the narrower cells, VASP's r²SCAN+rVV10 gave the saddles' heights over their two ends within 0.008 eV of this program's on average (1.0% of their mean size), and 0.04 eV at worst."], "search": "The learned potential PET-MAD relaxed 56 starts, and then 64 changes to the lowest. The starts brought the free molecule down onto the layer or into a hole in it, or took its poses from the clean face, so a lower form may lie behind a barrier. Some were set aside, as two spectators came within bonding distance (21 starts); one of the slab's atoms left its site (18 starts); it bonded to a spectator (1 start). Another learned potential relaxed the lowest again. DFT relaxed 3 of the proposed structures.", "reaction": "O2(g) → O2*", "its_energy_eV": {"covered": {"r²SCAN+rVV10": -2.96, "optB88-vdW": -2.87, "RPBE": -1.37, "signs": "agree"}, "clean": {"rev-vdW-DF2": -3.43, "r²SCAN+rVV10": -3.19, "optB88-vdW": -3.6, "RPBE": -2.89}}, "rise_from_the_clean_face_eV": {"r²SCAN+rVV10": 0.23, "optB88-vdW": 0.74, "RPBE": 1.51, "signs": "agree"}, "in_rev-vdW-DF2": {"bonded": "O to 2 Al (×2)", "bonded_on_the_clean_face": "O to 1 Al (×2)", "bonds_to_the_slab_Å": {"O1–Al(s)": [1.88, 1.93], "O2–Al(s)": [1.86, 2.0]}, "own_bonds_Å": {"O1–O2": 1.55}, "bader_charge_e": -1.73, "bader_charges_e": {"O1": -0.9, "O2": -0.83}, "work_function_eV": {"the_layer_alone": 5.58, "with_it": 5.76}, "wavenumbers_cm-1": "252 306 384 462 530 733", "to_the_nearest_spectators_Å": ["O1–O(l) 2.46", "O2–O(l) 2.50", "O1–O(l) 2.62"], "structure_Å": "O1 0.00 0.00 1.38; O2 -1.25 -0.77 1.87; Al(s) -0.17 1.45 0.11; Al(s) 0.01 -1.72 0.64; Al(s) -2.40 -0.26 0.50; O(l) 1.63 1.32 0.09; O(l) -1.38 -1.35 -0.56; O(l) -1.95 1.51 0.50"}, "doubts": ["Some of these results are doubtful; see the notes after them."], "notes_on_the_results": {"doubts": ["O2*, with the layer, moves an atom of the slab by about 1.75 Å, so it doesn't simply lie on the face as that was cut.", "On PET-MAD 11 of 56 starts of O2* broke up, so it may split where it reaches the slab, as most of those starts put it in a ready hole in the layer. Its state is only the lowest that stayed whole.", "On PET-MAD 24 of 40 starts of O2* on the clean face broke up, so it may split as it lands. Its state is only the lowest that stayed whole."]}, "run_times": ["a search for a fragment's layers with the learned potential PET-MAD (109 atoms): 3,048 s on 16 vCPUs (AMD EPYC).", "anneals by molecular dynamics, and relaxations with a learned potential, and not DFT (102 atoms): 70 s on one shared H100.", "relaxations with a learned potential, and not DFT, 2 runs (102 to 104 atoms): 1 to 2 s each on one shared H100.", "rev-vdW-DF2 relaxation of a slab in our DFT code, 5 runs (102 to 104 atoms): 47 to 240 s each on 16 vCPUs (AMD EPYC, Intel Xeon).", "rev-vdW-DF2 single point on a slab in our DFT code, with a search for lower electronic states, 5 runs (102 to 104 atoms): 36 to 841 s each on 16 vCPUs (AMD EPYC, Intel Xeon).", "a search for a fragment's poses with the learned potential PET-MAD (86 atoms): 239 s on 16 vCPUs (AMD EPYC).", "a search for a fragment's poses among spectators with the learned potential PET-MAD (104 atoms): 1,229 s on 16 vCPUs (AMD EPYC).", "r²SCAN+rVV10 single point on a slab in our DFT code, with a search for lower electronic states, 3 runs (102 to 104 atoms): 131 to 519 s each on 16 vCPUs (AMD EPYC, Intel Xeon).", "optB88-vdW single point on a slab in our DFT code, with a search for lower electronic states, 3 runs (102 to 104 atoms): 35 to 116 s each on 16 vCPUs (AMD EPYC, Intel Xeon).", "RPBE single point on a slab in our DFT code, with a search for lower electronic states, 3 runs (102 to 104 atoms): 28 to 129 s each on 16 vCPUs (AMD EPYC, Intel Xeon).", "rev-vdW-DF2 force constants of an adsorbate by finite differences in our DFT code (104 atoms): 181 s on 16 vCPUs (AMD EPYC)."]}